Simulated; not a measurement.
{"formula": "Mn6AlSi", "space_group": "P4/mmm", "property": "plasma frequency and Fermi velocity", "method": {"name": "r²SCAN", "program": "The DFT code and BoltzTraP2 26.3.1", "known_error": "In our tests on 28 metals, its plasma frequencies missed the measured ones by 13% in the median and were mostly too high, most of all in the magnets Fe and FeSn, at 1.7 and 2.6 times the measured."}, "notes": ["BoltzTraP2 interpolated the bands from 1197 irreducible k-points. The sums over the Fermi surface are at 300 K, without spin–orbit coupling. The plasma frequency is Drude's, unscreened. All electrons are taken to have one mean free path λ, which isn't calculated. Correlations that make electrons heavier are left out.", "These are the figures of the magnetic order that is given, and can change much with that order.", "The remaining notes are on the crystal's structure and ground state.", "r²SCAN can give a metal moments that are too large, or that the real one lacks, and can choose the wrong order.", "r²SCAN's large moments on Mn made several metals' volumes over 5% too large in our tests."], "caution": "The crystal's structure or ground state is in some doubt; see the notes after the results.", "values": {"plasma_frequency_eV": 3.25, "rms_fermi_velocity_1e5_m_per_s": 3.03, "resistivity_times_mean_free_path_1e-16_ohm_m2": 15.6, "lowest_plasma_frequency_eV": 3.13, "highest_plasma_frequency_eV": 3.3, "resistivity_times_mean_free_path_along_best_axis_1e-16_ohm_m2": 14.0, "resistivity_times_mean_free_path_along_worst_axis_1e-16_ohm_m2": 19.9, "spin_polarisation_of_current_percent": -54}, "structure": {"cell": {"a": 3.766, "c": 7.148}, "sites": [["Mn", "1a", 0, 0, 0], ["Mn", "1d", 0.5, 0.5, 0.5], ["Mn", "4i", 0, 0.5, 0.2425], ["Al", "1b", 0, 0, 0.5], ["Si", "1c", 0.5, 0.5, 0]], "relaxed_in": "r²SCAN", "starting_structure": "a calculated one from the Open Quantum Materials Database"}, "ground_state": {"method": "r²SCAN", "program": "dft", "energy_above_hull_meV_per_atom": 1, "magnetic_order": "ferrimagnetic"}, "notes_on_the_results": {"notes": ["The plasma frequency is 3.30 eV in the ab plane and 3.13 along c, with a root mean square of 3.25.", "The resistivity times λ is 14.0 × 10⁻¹⁶ Ω m² in the ab plane and 19.9 along c, with a harmonic mean of 15.6.", "The mean plasma frequency is 1.55 eV for the majority spin and 2.85 eV for the minority spin, which add in squares. In these sums the two spins have 0.06 and 0.50 states per eV and atom, with root-mean-square velocities of 4.45 and 2.81 × 10⁵ m/s. With one relaxation time, the current's spin polarisation is 54%, in favour of the minority spin.", "The remaining notes are on the crystal's structure and ground state.", "The crystal's relaxation moved far from the starting structure."]}, "run_times": {"this_property": ["r²SCAN single point with band energies, 8 runs (8 atoms, 968 k-points, spin-polarised): from 10 s (bands at 84 k-points) to 30 s (bands at 450 k-points) on 16 vCPUs (AMD EPYC), summing to 2.3 min.", "BoltzTraP2, band interpolation and Boltzmann transport, 4 runs (8 atoms, 16 bands): from 5 s (84 irreducible k-points) to 18 s (1,197 irreducible k-points) on 4 vCPUs (AMD EPYC), summing to 36 s.", "Together these used 40 vCPU-minutes."]}}